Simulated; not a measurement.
{"formula": "Ba2Si", "space_group": "Pnma", "property": "self-trapping of a carrier as a small polaron", "of": {"carrier": "hole"}, "method": {"name": "r²SCAN supercell at one k-point, searched from several distortions in PBEsol, with the carrier's self-interaction avoided by taking its energy from an orbital of the distorted, neutral cell and its forces from a run with a twentieth of it", "program": "VASP 6.6.1, with our DFT code for the permittivities", "known_error": "In 34 cases in oxides and halides, of which only three were free holes, it agreed with measurement on whether a carrier traps itself."}, "notes": ["The supercell has 48 atoms, and its images lie 13.2 Å apart. In that cell, at one mean-value k-point, away from Γ, VASP relaxed three starting distortions with PBEsol, in which none bound the hole, and then the likeliest of them with r²SCAN. In r²SCAN, at that k-point, the undistorted cell's highest filled orbital is 58% on Si and 42% on Ba, counting only what lies within spheres about the atoms.", "A starting distortion around a single atom was calculated for Si and Ba."], "caution": "The crystal's structure or ground state is in some doubt; see the notes after the results.", "values": {"trapping_energy_eV": 0.0}, "structure": {"cell": {"a": 8.465, "b": 5.411, "c": 10.121}, "sites": [["Ba", "4c", 0.0189, 0.25, 0.1715], ["Ba", "4c", 0.1464, 0.25, 0.5835], ["Si", "4c", 0.2492, 0.25, 0.9003]], "relaxed_in": "r²SCAN", "starting_structure": "a calculated one from the Materials Project"}, "ground_state": {"method": "r²SCAN", "program": "our DFT code", "energy_above_hull_meV_per_atom": 0, "magnetic_order": "none"}, "notes_on_the_results": {"notes": ["No self-trapped hole was found. From the likeliest starting structure it spread too far to count as localised in both functionals, even when the forces that it exerts on the atoms were artificially increased. So the trapping energy is given as 0. A large polaron, wider than the cell, isn't ruled out.", "The remaining notes are on the crystal's structure and ground state.", "In r²SCAN, a gap as narrow as this crystal's is often half the real one, or less."]}, "run_times": {"this_property": ["Our DFT code, r²SCAN single point, 2 runs (12 atoms): 10 s (24 k-points) and 18 s (90 k-points) on 4 vCPUs (Intel Xeon).", "Our DFT code, r²SCAN DFPT permittivity and Born charges with their ground state (12 atoms, 24 k-points): 3.1 min on 16 vCPUs (Intel Xeon).", "Our DFT code, r²SCAN DFPT Γ-point phonons with their ground state (12 atoms, 24 k-points): 5.2 min on 16 vCPUs (Intel Xeon)."]}}